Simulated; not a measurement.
{"formula": "Cu2Sb", "space_group": "P4/nmm", "property": "relaxed structure and ground state", "method": {"name": "vdW-DF3-opt2", "program": "VASP 6.6.1", "in_general": "The crystal is relaxed with density functional theory in VASP, a plane-wave PAW code, using vdW-DF3-opt2, a nonlocal van der Waals functional, with spin. DFT starts from a learned potential's guess (PET-MAD or PET-OMat) where that lies near the starting structure, and from the starting structure too where the guess goes far. A few collinear magnetic orders are tried wherever a moment survives, and the relaxation keeps the starting symmetry unless such an order lowers it. All this is at 0 K, for perfectly ordered crystals, without zero-point energy, spin–orbit coupling or a Hubbard U. VASP gives the energies, forces and stresses, and our own optimiser moves the atoms and the cell, with the stress corrected for the finite cutoff."}, "values": {"volume_Å3_per_atom": 16.36, "density_g_per_cm3": 8.42, "formation_energy_eV_per_atom": 0.026, "band_gap_eV": 0.0, "magnetic_order": "none"}, "structure": {"origin_choice": 2, "cell": {"a": 4.003, "c": 6.126}, "sites": [["Cu", "2a", 0.75, 0.25, 0], ["Cu", "2c", 0.25, 0.25, 0.2643], ["Sb", "2c", 0.25, 0.25, 0.6981]], "relaxed_in": "vdW-DF3-opt2", "starting_structure": "a measured one from the Crystallography Open Database", "before_relaxation": {"space_group": "P4/nmm", "origin_choice": 2, "cell": {"a": 4.001, "c": 6.104}, "sites": [["Cu", "2a", 0.75, 0.25, 0], ["Cu", "2c", 0.25, 0.25, 0.27], ["Sb", "2c", 0.25, 0.25, 0.7]]}}, "measured": ["Measured at an unlisted temperature: a = 4.001 Å and c = 6.104 Å (Zeitschrift für Kristallographie 171, 23, 1985; COD 9008317). The relaxed volume is 0.5% larger. In the measured cell, the relaxed fractional coordinates put every atom within 0.04 Å of its measured place."], "notes_on_the_results": {"notes": ["Relaxed Cu₂Sb: space group P4/nmm, 6 atoms in the primitive cell, 16.36 Å³ per atom, 8.42 g/cm³", "Neighbours: Cu1 has 8 Cu (4 at 2.57 and 4 at 2.83 Å) and 4 Sb at 2.73 Å [cuboctahedron]. Cu2 has 4 Cu at 2.57 Å and 5 Sb (1 at 2.66 and 4 at 2.84 Å). Sb has 9 Cu (1 at 2.66, 4 at 2.73 and 4 at 2.84 Å). The shortest Sb–Sb distance is 3.73 Å.", "Formation energy: 0.026 eV per atom, from fcc Cu (space group Fm-3m) and rhombohedral Sb (space group R-3m).", "Magnetism: no moments. No lower state came from starting with parallel spins.", "Band gap (vdW-DF3-opt2): none, so it is a metal. The density of states at the Fermi level, averaged over about 0.1 eV, is 0.30 per eV per atom."]}, "run_times": {"this_calculation": ["VASP, vdW-DF3-opt2 single point, 4 runs (6 atoms): from 37 s (256 k-points, light settings) to 48 s (490 k-points) on 16 vCPUs, summing to 3.0 min.", "The learned potential PET-OMat, finite-difference Hessian to precondition DFT's relaxation, 2 runs (6 atoms): 9 to 12 s each on 4 vCPUs (AMD EPYC).", "VASP, vdW-DF3-opt2 relaxation, 2 runs (6 atoms): 1.8 min (192 k-points, 4 steps) and 2.2 min (490 k-points, 3 steps) on 16 vCPUs.", "VASP, vdW-DF3-opt2 single point with band energies (6 atoms, 490 k-points, bands at 144 k-points): 99 s on 16 vCPUs (AMD EPYC).", "Together these used 2.3 vCPU-hours."]}}